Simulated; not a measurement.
{"formula": "La3Os2O10", "space_group": "C2/m", "property": "a calculation that gave no result", "of": {"calculation": "magnetocrystalline anisotropy", "settings": {"functional": "r2SCAN", "self-consistent": false}}, "method": {"name": "magnetocrystalline anisotropy, for the crystal as relaxed in r²SCAN", "program": "dft"}, "notes": ["The remaining notes are on the crystal's structure and ground state.", "The magnetic orders were compared without spin–orbit coupling, which is strong on Os, and can change which is lowest.", "r²SCAN can choose the wrong magnetic order, or give one to a crystal that really has none."], "caution": "The crystal's structure or ground state is in some doubt; see the notes after the results.", "structure": {"cell": {"a": 7.908, "b": 7.972, "c": 6.967, "beta": 115.77}, "sites": [["La", "2a", 0, 0, 0], ["La", "4h", 0, 0.2576, 0.5], ["Os", "4i", 0.3674, 0, 0.8232], ["O", "4i", 0.0974, 0, 0.7174], ["O", "4i", 0.3255, 0, 0.5258], ["O", "4i", 0.3587, 0, 0.1033], ["O", "8j", 0.1383, 0.263, 0.2113]], "relaxed_in": "r²SCAN", "starting_structure": "a measured one from the Crystallography Open Database"}, "ground_state": {"method": "r²SCAN", "program": "dft", "energy_above_hull_meV_per_atom": 0, "magnetic_order": "antiferromagnetic"}, "notes_on_the_results": {"notes": ["The anisotropy is not settled, since second variation couldn't be solved, and self-consistent runs alone aren't made for an order of so low a symmetry. The finest k-mesh has 48 points, with a smearing of 0.05 eV.", "The remaining notes are on the crystal's structure and ground state.", "In its magnetic order, a distortion shifts atoms by up to 0.03 Å, which is averaged out in the structure that is given.", "Without a U, the gap in r²SCAN of a compound with moments on an open d shell can be several times too narrow."]}, "run_times": {"this_calculation": ["r²SCAN single point with force-theorem magnetic anisotropy, stopped by an error (30 atoms, 48 k-points, spin-polarised): 3.2 min on 16 vCPUs (AMD EPYC).", "r²SCAN single point (30 atoms, 48 k-points, spin-polarised): 95 s on 16 vCPUs (AMD EPYC).", "pymatgen, Ewald sums of magnetic dipoles: 1 s on 4 vCPUs (AMD EPYC).", "Together these used 77 vCPU-minutes."]}}